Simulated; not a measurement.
{"formula": "BaGaPO", "space_group": "P3m1", "property": "elastic stiffness", "method": {"name": "r²SCAN, from the stresses under strains of about 1% with the atoms relaxed, at 0 K", "program": "dft", "known_error": "In our tests of r²SCAN on semiconductors and insulators without moments, the bulk modulus was typically 6% from the measured one (167 crystals), and the shear modulus 4%, mostly too high (57)."}, "notes": ["The constants are the independent ones, in Voigt's notation, with x along a and y in the plane of a and b.", "The first three moduli are a polycrystal's, as Hill's means of Reuss's and Voigt's bounds, and they give the sound speeds and the Debye temperature. The hydrostatic bulk modulus is a single crystal's, in the limit of zero pressure. The minimum conductivity is Cahill's estimate of what vibrations alone would carry in the same solid fully disordered, at high temperature, and isn't the crystal's.", "An elastically stable crystal can still have unstable vibrations.", "The remaining notes are on the crystal's structure and ground state.", "The gap in r²SCAN is typically 20 to 30% too narrow, by our tests."], "structure": {"cell": {"a": 4.032, "c": 6.189}, "sites": [["Ba", "1a", 0, 0, 0], ["Ga", "1b", "1/3", "2/3", 0.4628], ["P", "1c", "2/3", "1/3", 0.5901], ["O", "1b", "1/3", "2/3", 0.1622]], "relaxed_in": "r²SCAN", "starting_structure": "a calculated one from the Open Quantum Materials Database"}, "values": {"bulk_modulus_GPa": 66.5, "shear_modulus_GPa": 31.8, "young_modulus_GPa": 82.4, "poisson_ratio": 0.29, "elastically_stable": true, "elastic_constants_GPa": {"C11": 120, "C12": 43.6, "C13": 44.0, "C33": 97.9, "C44": 33.5, "C14": -16.0}, "density_g_per_cm3": 4.84, "hydrostatic_bulk_modulus_GPa": 66.2, "bulk_modulus_bounds_GPa": [66.2, 66.8], "shear_modulus_bounds_GPa": [28.9, 34.8], "universal_anisotropy_index": 1.0, "bulk_over_shear_modulus": 2.09, "young_moduli_along_x_y_z_GPa": [81.9, 81.9, 74.2], "linear_compressibilities_along_x_y_z_per_TPa": [4.44, 4.44, 6.23], "longitudinal_sound_speed_km_per_s": 4.74, "transverse_sound_speed_km_per_s": 2.56, "mean_sound_speed_km_per_s": 2.86, "debye_temperature_K": 305, "minimum_lattice_thermal_conductivity_W_per_m_K": 0.7}, "ground_state": {"method": "r²SCAN", "program": "dft", "energy_above_hull_meV_per_atom": 71, "magnetic_order": "none"}, "run_times": {"this_property": ["r²SCAN relaxation in a fixed cell for the elastic constants, 4 runs (4 atoms, 245 k-points, 4 steps): 21 to 22 s each on 4 vCPUs (Intel Xeon), summing to 86 s."]}}